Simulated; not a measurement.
{"formula": "Zr2NbMoC4", "space_group": "R3m", "property": "electric field gradients and quadrupole couplings", "method": {"name": "r²SCAN", "program": "dft", "known_error": "In our tests on 74 crystals, 83 quadrupole couplings of various elements lay typically 10% from the measured ones, and within 25% four times in five, though small ones can be far off."}, "notes": ["The gradients are for atoms at rest. Vzz is the tensor's principal value of largest size. A coupling is the size of eQVzz/h, for the isotope's tabulated quadrupole moment Q (Stone, IAEA, INDC(NDS)-0833, 2021). A site's number counts its element's sites in the structure's order."], "caution": "Some of these results are doubtful; see the notes after them.", "structure": {"cell": {"a": 3.233, "c": 31.389}, "sites": [["Zr", "3a", 0, 0, 0], ["Zr", "3a", 0, 0, 0.2457], ["Nb", "3a", 0, 0, 0.4932], ["Mo", "3a", 0, 0, 0.7493], ["C", "3a", 0, 0, 0.1206], ["C", "3a", 0, 0, 0.3772], ["C", "3a", 0, 0, 0.6227], ["C", "3a", 0, 0, 0.8678]], "relaxed_in": "r²SCAN", "starting_structure": "a calculated one from the Materials Project"}, "values": {"sites": {"Zr1": {"Vzz_1e21_V_per_m2": 1.5, "asymmetry": 0.0, "isotope": "91Zr", "quadrupole_coupling_size_MHz": 6.38, "highest_NQR_line_MHz": 1.91}, "Zr2": {"Vzz_1e21_V_per_m2": 0.37, "asymmetry": 0.0, "isotope": "91Zr", "quadrupole_coupling_size_MHz": 1.58, "highest_NQR_line_MHz": 0.473}, "Nb": {"Vzz_1e21_V_per_m2": 0.55, "asymmetry": 0.0, "Vzz_axis": "along c", "isotope": "93Nb", "quadrupole_coupling_size_MHz": 4.25, "highest_NQR_line_MHz": 0.709}, "Mo": {"Vzz_1e21_V_per_m2": -4.98, "asymmetry": 0.0, "isotope": "95Mo", "quadrupole_coupling_size_MHz": 2.65, "highest_NQR_line_MHz": 0.794}, "C1": {"Vzz_1e21_V_per_m2": 0.15, "asymmetry": 0.0}, "C2": {"Vzz_1e21_V_per_m2": -0.17, "asymmetry": 0.0}, "C3": {"Vzz_1e21_V_per_m2": -0.03}, "C4": {"Vzz_1e21_V_per_m2": -0.23, "asymmetry": 0.0}}}, "ground_state": {"method": "r²SCAN", "program": "dft", "energy_above_hull_meV_per_atom": 91, "magnetic_order": "none"}, "notes_on_the_results": {"notes": ["By Löwdin's projections, Nb's d orbitals hold 3.87 electrons, and dxy + dx²−y² − (dxz + dyz)/2 − dz² is +0.03, with z along the axis of Vzz. These counts move charge from anions to cations, so they compare only between sites with like neighbours, and to about 0.03 electron. A positive imbalance makes Vzz more positive, but uneven p orbitals, which aren't counted, often outweigh it.", "At Zr1, Zr2, Mo, C1, C2, C3 and C4, a coarser mesh of k-points may change the gradient by up to a quarter, or by 0.04 × 10²¹ V/m² where it is small.", "At C3 the asymmetry comes out as 0.00. Only Vzz is given as a value, and it shows only that the gradient is near zero, since in a metal so small a one may be mostly the k-mesh's noise."]}, "run_times": {"this_property": ["r²SCAN single point with electric field gradients (8 atoms, 5,292 k-points): 15 s on 16 vCPUs (AMD EPYC).", "r²SCAN single point with electric field gradients (8 atoms, 2,000 k-points): 31 s on 4 vCPUs (Intel Xeon).", "r²SCAN single point (8 atoms, 1,024 k-points): 15 s on 4 vCPUs (AMD EPYC).", "Together these used 7.1 vCPU-minutes."]}}